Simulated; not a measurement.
{"material": "CuPd(110) on In₂O₃(0001) (corundum structure)", "family": "metal films on oxides and halides", "design": {"metal": "CuPd(110)", "substrate": "rh-In2O3(0001)"}, "interface": "CuPd(110) on In₂O₃(0001) (corundum structure)", "metal_structure": "caesium chloride", "model": "A clean film on a clean face, at 0 K. It is strained to a common cell with at least six of its atoms to a layer, and never to a smaller one or a multiple of that, even where the two lattices match, so it usually meets the face at many different sites. The work of adhesion is the work to part them, or twice the metal's surface energy if that is less. The contact angle follows from it by the Young–Dupré equation.", "method": "r²SCAN+rVV10 with PAW at 450 eV, in the DFT code. The learned potential PET-MAD searched for the face's reconstruction and the film's placing, and DFT relaxed the lowest that it found, with the ceramic's lower half held and the film's outer layers rigid. There is no dipole correction. Each material's crystal and surface energy, and an insulator's band edges, were calculated once beforehand, and aren't among this design's timed runs.", "check_against_measurements": {"summary": "The work of adhesion was compared with published wetting, mostly read at second hand (Harding 1970, Ogino 1973, Li 1992, Gladkikh 2015, and others). Nearly all is of liquid drops, whose works were divided by 0.78, the median ratio of the liquids' measured tensions to the calculated surface energies. On 46 pairs, changes were 0.73 J/m² off, against 0.84 for predicting none, but changes of substrate alone were no better than predicting none, and Fe, Co and Ni on silica came out about 1 J/m² too low. So the least change is supported only for a change of metal. A single contact angle, fitted to all pairs, does better, at 0.60. Pairs that reacted in the laboratory were left out, though some are allowed here, such as Ti on MgO. The angle was not scored, and the height and the barrier are unchecked. Three pairs that were found later, on Y₂O₃ and BaTiO₃, were missed by 0.4 to 0.6 J/m², and leave those figures nearly as they are. Only 16 of the listed crystals were compared, so the rest are unchecked, as are films of Sb, Bi and compounds.", "properties": {"work of adhesion": {"bar": "missed, with an error in a change of 0.73 J/m² where at most 0.45 was allowed, and 73% of signs right where 80% were needed", "least_change_taken_as_resolved": "0.8 J/m²"}}, "failed": {"a work of adhesion's change between two substrates": "an error in a change of 0.68 J/m², against a bar of 0.45 and 0.60 for predicting no change"}}, "known_limit": "The work to part is the strained film's, while the metal's surface energy is the unstrained one. The contact angle, the cap on the work of adhesion and any interface energy therefore mix the two, and may be biased where the strain changes the film's area by over 5%, as it does in this cell. The size of that bias wasn't calculated.", "warnings": ["To fit the cell, the film is strained by over 7% in one direction, far more than a thick film would hold. The work to part is that strained film's, while the metal's surface energy, which sets the contact angle and caps the work of adhesion, is the unstrained one.", "A barrier below about 1 eV may be no barrier at all, since r²SCAN's Fermi level stops near its own conduction edge, which lies up to 0.8 eV below HSE06's.", "The film is perfectly ordered, and none of its elements is let gather at a face. Its contact angle is only formal."], "work_of_adhesion_J_per_m2": 1.63, "work_to_part_J_per_m2": 1.63, "work_to_part_before_sides_relax_J_per_m2": 2.15, "work_to_part_by_PET_MAD_J_per_m2": 1.24, "given_back_as_sides_relax_J_per_m2": {"film": 0.28, "ceramic": 0.24}, "contact_angle_degrees": 99, "metal_surface_energy_J_per_m2": 1.95, "ceramic_surface_energy_mean_of_both_faces_J_per_m2": 1.58, "first_layer_above_highest_ceramic_atom_angstrom": 1.85, "first_layer_to_nearest_ceramic_atom": {"Cu–In": {"least_angstrom": 2.43, "mean_angstrom": 2.9, "film_atoms": 8, "film_atoms_near_the_least": 3, "near_means_within_angstrom": 0.35}, "Cu–O": {"least_angstrom": 2.06, "mean_angstrom": 2.52, "film_atoms": 8, "film_atoms_near_the_least": 5, "near_means_within_angstrom": 0.35}, "Pd–In": {"least_angstrom": 2.51, "mean_angstrom": 2.9, "film_atoms": 8, "film_atoms_near_the_least": 3, "near_means_within_angstrom": 0.35}, "Pd–O": {"least_angstrom": 2.35, "mean_angstrom": 2.7, "film_atoms": 8, "film_atoms_near_the_least": 5, "near_means_within_angstrom": 0.35}}, "in_the_top_angstrom_of_a_cell_of_the_bare_face": "1 In and 3 O", "area_angstrom2": 104.7, "film_principal_strains": [0.0919, -0.0367], "angle_as_laid_between_film_shortest_in_plane_bond_and_face_shortest_repeat_degrees": 0.0, "k_mesh": [5, 2, 1], "electron_barrier_with_HSE06_edges_eV": 0.05, "ceramic_HSE06_gap_on_its_mesh_eV": 2.8, "barrier_range_over_the_middle_atoms_eV": 0.33, "barrier_definition": "The bulk's HSE06 conduction edge, lined up on the electrostatic potential at the slab's middle atoms, less the slab's r²SCAN+rVV10 Fermi level. The range is the span of those atoms' line-ups. That span is between single sites of a thin, relaxed slab, and isn't the mean's error. In 173 test designs the innermost atoms alone moved the mean by at most about 0.25 eV.", "bulk_HSE06_and_r2SCAN_edges_seconds_on_16_CPUs": 55, "crystals": ["CuPd is indexed in Pm-3m, with a = 2.966 Å, as DFT relaxed it. It started from the Crystallography Open Database's entry 9008813, which PET-MAD relaxed first."], "structure_relaxed_by_PET_MAD": {"cell_angstrom": [[5.497, 0.0, 0.0], [-0.0, 19.043, 0.0], [0.0, 0.0, 27.145]], "elements": ["In", "In", "In", "In", "O", "O", "O", "O", "O", "O", "O", "O", "O", "O", "O", "O", "In", "In", "In", "In", "In", "In", "In", "In", "O", "O", "O", "O", "O", "O", "O", "O", "O", "O", "O", "O", "In", "In", "In", "In", "In", "In", "In", "In", "O", "O", "O", "O", "O", "O", "O", "O", "O", "O", "O", "O", "In", "In", "In", "In", "In", "In", "In", "In", "O", "O", "O", "O", "O", "O", "O", "O", "O", "O", "O", "O", "In", "In", "In", "In", "Pd", "Pd", "Pd", "Pd", "Pd", "Pd", "Pd", "Pd", "Cu", "Cu", "Cu", "Cu", "Cu", "Cu", "Cu", "Cu", "Pd", "Pd", "Pd", "Pd", "Pd", "Pd", "Pd", "Pd", "Cu", "Cu", "Cu", "Cu", "Cu", "Cu", "Cu", "Cu", "Pd", "Pd", "Pd", "Pd", "Pd", "Pd", "Pd", "Pd", "Cu", "Cu", "Cu", "Cu", "Cu", "Cu", "Cu", "Cu", "Pd", "Pd", "Pd", "Pd", "Pd", "Pd", "Pd", "Pd", "Cu", "Cu", "Cu", "Cu", "Cu", "Cu", "Cu", "Cu"], "positions_angstrom": [[2.747, 11.11, 5.5], [5.496, 15.871, 5.5], [2.747, 1.589, 5.5], [5.496, 6.35, 5.5], [0.769, 11.215, 5.641], [3.518, 15.975, 5.641], [0.769, 1.693, 5.641], [3.518, 6.454, 5.641], [0.897, 14.105, 5.643], [3.646, 18.866, 5.643], [0.897, 4.583, 5.643], [3.646, 9.344, 5.643], [3.828, 12.77, 5.644], [1.08, 17.53, 5.644], [3.828, 3.248, 5.644], [1.08, 8.009, 5.644], [5.497, 9.523, 6.588], [2.748, 14.283, 6.588], [5.497, 0.001, 6.588], [2.748, 4.762, 6.588], [5.497, 12.696, 7.047], [2.748, 17.457, 7.047], [5.497, 3.174, 7.047], [2.749, 7.935, 7.047], [4.664, 10.962, 8.082], [1.915, 15.723, 8.082], [4.664, 1.441, 8.082], [1.915, 6.201, 8.082], [1.918, 12.838, 8.079], [4.667, 17.598, 8.079], [1.918, 3.316, 8.079], [4.667, 8.077, 8.079], [4.413, 14.285, 8.082], [1.664, 0.003, 8.082], [4.413, 4.764, 8.082], [1.664, 9.524, 8.082], [2.749, 11.108, 8.978], [-0.0, 15.869, 8.978], [2.749, 1.587, 8.978], [-0.0, 6.348, 8.978], [-0.002, 9.52, 9.621], [2.737, 14.28, 9.603], [0.012, 0.009, 9.618], [2.751, 4.748, 9.615], [3.577, 9.67, 10.549], [0.844, 14.414, 10.587], [3.613, 0.138, 10.569], [0.847, 4.911, 10.569], [3.542, 12.586, 10.616], [0.813, 17.296, 10.544], [3.603, 3.021, 10.562], [0.804, 7.77, 10.542], [1.069, 11.131, 10.536], [3.808, 15.846, 10.595], [1.106, 1.592, 10.538], [3.806, 6.336, 10.566], [-0.015, 12.683, 11.566], [2.738, 17.465, 11.549], [0.029, 3.164, 11.546], [2.711, 7.93, 11.535], [2.711, 11.068, 12.017], [-0.008, 15.877, 12.009], [2.79, 1.577, 12.022], [-0.026, 6.336, 12.01], [4.816, 14.184, 13.071], [1.977, 18.934, 12.921], [4.764, 4.632, 13.015], [1.882, 9.39, 12.919], [4.541, 11.327, 13.014], [1.818, 16.078, 13.018], [4.637, 1.787, 13.076], [1.792, 6.56, 13.067], [1.643, 12.551, 13.09], [4.372, 17.306, 13.106], [1.694, 3.069, 12.994], [4.349, 7.815, 12.995], [-0.091, 9.515, 13.47], [2.774, 14.275, 13.235], [0.039, 18.987, 13.5], [2.758, 4.76, 13.414], [2.057, 2.67, 15.359], [4.113, 19.227, 15.676], [4.245, 7.246, 15.245], [5.666, 4.886, 15.45], [1.432, 9.657, 15.58], [2.759, 14.456, 15.77], [4.305, 12.111, 15.268], [1.285, 16.728, 15.246], [2.927, 5.08, 15.855], [4.748, 2.54, 14.993], [4.106, 9.683, 15.729], [1.574, 7.118, 15.041], [1.478, 12.23, 15.104], [4.051, 16.72, 15.085], [5.458, 14.439, 15.3], [1.469, 19.249, 15.669], [4.026, 3.584, 17.423], [0.234, 1.42, 17.484], [5.415, 8.428, 17.494], [1.57, 6.212, 17.517], [2.855, 10.956, 17.483], [4.468, 15.668, 17.46], [1.049, 13.209, 17.461], [2.661, 17.887, 17.468], [1.243, 3.744, 17.512], [2.866, 1.373, 17.502], [2.756, 8.392, 17.372], [4.408, 6.103, 17.522], [0.085, 10.927, 17.377], [1.567, 15.655, 17.569], [3.944, 13.202, 17.547], [5.517, 17.925, 17.344], [2.076, 2.527, 19.548], [4.137, 19.19, 19.548], [3.45, 7.288, 19.548], [5.511, 4.908, 19.548], [1.388, 9.668, 19.548], [2.763, 14.429, 19.548], [4.824, 12.049, 19.548], [0.701, 16.81, 19.548], [2.763, 4.908, 19.548], [4.824, 2.527, 19.548], [4.137, 9.668, 19.548], [0.701, 7.288, 19.548], [2.076, 12.049, 19.548], [3.45, 16.81, 19.548], [5.511, 14.429, 19.548], [1.388, 19.19, 19.548], [3.793, 3.718, 21.645], [0.358, 1.337, 21.645], [5.168, 8.478, 21.645], [1.732, 6.098, 21.645], [3.106, 10.859, 21.645], [4.48, 15.619, 21.645], [1.045, 13.239, 21.645], [2.419, 18.0, 21.645], [1.045, 3.718, 21.645], [3.106, 1.337, 21.645], [2.419, 8.478, 21.645], [4.481, 6.098, 21.645], [0.358, 10.859, 21.645], [1.732, 15.619, 21.645], [3.794, 13.239, 21.645], [5.168, 18.0, 21.645]]}, "structure_relaxed_by_DFT": {"cell_angstrom": [[5.497, 0.0, 0.0], [-0.0, 19.043, 0.0], [0.0, 0.0, 27.145]], "elements": ["In", "In", "In", "In", "O", "O", "O", "O", "O", "O", "O", "O", "O", "O", "O", "O", "In", "In", "In", "In", "In", "In", "In", "In", "O", "O", "O", "O", "O", "O", "O", "O", "O", "O", "O", "O", "In", "In", "In", "In", "In", "In", "In", "In", "O", "O", "O", "O", "O", "O", "O", "O", "O", "O", "O", "O", "In", "In", "In", "In", "In", "In", "In", "In", "O", "O", "O", "O", "O", "O", "O", "O", "O", "O", "O", "O", "In", "In", "In", "In", "Pd", "Pd", "Pd", "Pd", "Pd", "Pd", "Pd", "Pd", "Cu", "Cu", "Cu", "Cu", "Cu", "Cu", "Cu", "Cu", "Pd", "Pd", "Pd", "Pd", "Pd", "Pd", "Pd", "Pd", "Cu", "Cu", "Cu", "Cu", "Cu", "Cu", "Cu", "Cu", "Pd", "Pd", "Pd", "Pd", "Pd", "Pd", "Pd", "Pd", "Cu", "Cu", "Cu", "Cu", "Cu", "Cu", "Cu", "Cu", "Pd", "Pd", "Pd", "Pd", "Pd", "Pd", "Pd", "Pd", "Cu", "Cu", "Cu", "Cu", "Cu", "Cu", "Cu", "Cu"], "positions_angstrom": [[2.747, 11.11, 5.5], [5.496, 15.871, 5.5], [2.747, 1.589, 5.5], [5.496, 6.35, 5.5], [0.769, 11.215, 5.641], [3.518, 15.975, 5.641], [0.769, 1.693, 5.641], [3.518, 6.454, 5.641], [0.897, 14.105, 5.643], [3.646, 18.866, 5.643], [0.897, 4.583, 5.643], [3.646, 9.344, 5.643], [3.828, 12.77, 5.644], [1.08, 17.53, 5.644], [3.828, 3.248, 5.644], [1.08, 8.009, 5.644], [5.497, 9.523, 6.588], [2.748, 14.283, 6.588], [5.497, 0.001, 6.588], [2.748, 4.762, 6.588], [5.497, 12.696, 7.047], [2.748, 17.457, 7.047], [5.497, 3.174, 7.047], [2.749, 7.935, 7.047], [4.664, 10.962, 8.082], [1.915, 15.723, 8.082], [4.664, 1.441, 8.082], [1.915, 6.201, 8.082], [1.918, 12.838, 8.079], [4.667, 17.598, 8.079], [1.918, 3.316, 8.079], [4.667, 8.077, 8.079], [4.413, 14.285, 8.082], [1.664, 0.003, 8.082], [4.413, 4.764, 8.082], [1.664, 9.524, 8.082], [2.749, 11.108, 8.978], [-0.0, 15.869, 8.978], [2.749, 1.587, 8.978], [-0.0, 6.348, 8.978], [-0.007, 9.518, 9.637], [2.735, 14.275, 9.614], [0.013, 0.009, 9.633], [2.748, 4.741, 9.632], [3.562, 9.661, 10.525], [0.827, 14.404, 10.552], [3.608, 0.131, 10.547], [0.83, 4.905, 10.537], [3.547, 12.566, 10.577], [0.812, 17.285, 10.517], [3.609, 3.003, 10.529], [0.801, 7.761, 10.516], [1.067, 11.136, 10.512], [3.812, 15.854, 10.557], [1.106, 1.599, 10.508], [3.8, 6.341, 10.536], [-0.02, 12.676, 11.561], [2.733, 17.457, 11.538], [0.024, 3.158, 11.542], [2.695, 7.92, 11.532], [2.705, 11.062, 12.008], [-0.015, 15.87, 11.993], [2.79, 1.574, 12.017], [-0.04, 6.325, 12.0], [4.806, 14.175, 13.028], [1.946, 18.927, 12.855], [4.731, 4.622, 12.975], [1.847, 9.39, 12.875], [4.542, 11.311, 12.977], [1.814, 16.062, 12.971], [4.644, 1.764, 13.046], [1.776, 6.55, 13.041], [1.648, 12.554, 13.061], [4.358, 17.296, 13.071], [1.692, 3.078, 12.94], [4.34, 7.823, 12.942], [-0.107, 9.503, 13.51], [2.773, 14.276, 13.276], [0.039, 18.961, 13.544], [2.739, 4.754, 13.479], [2.104, 2.675, 15.368], [4.134, 19.244, 15.692], [4.197, 7.252, 15.219], [5.674, 4.89, 15.422], [1.434, 9.676, 15.574], [2.76, 14.473, 15.78], [4.344, 12.111, 15.252], [1.215, 16.728, 15.247], [2.917, 5.109, 15.875], [4.812, 2.53, 14.952], [4.089, 9.686, 15.732], [1.534, 7.13, 15.024], [1.54, 12.253, 15.092], [3.987, 16.734, 15.056], [5.442, 14.442, 15.305], [1.511, 19.254, 15.655], [4.013, 3.559, 17.373], [0.277, 1.445, 17.452], [5.397, 8.422, 17.459], [1.572, 6.239, 17.498], [2.859, 10.991, 17.448], [4.492, 15.696, 17.429], [1.026, 13.202, 17.434], [2.651, 17.865, 17.434], [1.239, 3.774, 17.488], [2.879, 1.345, 17.509], [2.746, 8.422, 17.371], [4.421, 6.087, 17.497], [0.079, 10.913, 17.362], [1.555, 15.643, 17.554], [3.954, 13.221, 17.518], [5.527, 17.961, 17.341], [2.081, 2.536, 19.5], [4.143, 19.199, 19.5], [3.456, 7.297, 19.5], [5.517, 4.916, 19.5], [1.394, 9.677, 19.5], [2.768, 14.438, 19.5], [4.83, 12.058, 19.5], [0.707, 16.818, 19.5], [2.768, 4.916, 19.5], [4.83, 2.536, 19.5], [4.143, 9.677, 19.5], [0.707, 7.297, 19.5], [2.081, 12.058, 19.5], [3.456, 16.818, 19.5], [5.517, 14.438, 19.5], [1.394, 19.199, 19.5], [3.799, 3.726, 21.598], [0.363, 1.346, 21.598], [5.174, 8.487, 21.598], [1.738, 6.107, 21.598], [3.112, 10.867, 21.598], [4.486, 15.628, 21.598], [1.05, 13.248, 21.598], [2.425, 18.008, 21.598], [1.051, 3.726, 21.598], [3.112, 1.346, 21.598], [2.425, 8.487, 21.598], [4.486, 6.106, 21.598], [0.364, 10.867, 21.598], [1.738, 15.628, 21.598], [3.799, 13.248, 21.598], [5.174, 18.008, 21.598]]}, "notes_on_the_results": {"warnings": ["The ceramic's top, from which the height is taken, is at its highest In, and 0.47 Å above the bare face's. Of the atoms in its outer 1 Å, 4 of 4 In have risen by 0.21 to 0.47 Å, 2 of 12 O have risen by 0.10 to 0.11 Å and 1 of 12 O has sunk by 0.10 Å. The rest have kept their heights within 0.1 Å."]}, "run_times": ["search of a film's placings with PET-MAD (144 atoms): 181 s on 16 vCPUs (AMD EPYC).", "r²SCAN+rVV10 relaxation of a slab, 5 runs (64 to 144 atoms): 123 to 2,016 s each on 16 vCPUs (AMD EPYC, Intel Xeon).", "r²SCAN+rVV10 levels of a slab (144 atoms): 155 s on 16 vCPUs (AMD EPYC)."]}